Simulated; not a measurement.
{"formula": "Ag3SbSe2S2", "space_group": "C2", "property": "point defect", "of": {"defect": "Ag on Sb's site"}, "method": {"name": "r²SCAN+rVV10 supercell at one k-point, searched from several starting structures in PBEsol, corrected for its size, and set against HSE06's band edges", "program": "VASP 6.6.1, with our DFT code for the band edges and the permittivity, and pydefect 0.10.1 for the correction"}, "notes": ["Charges from 0 to −4 were calculated, in a supercell of 48 atoms whose images lie 10.7 Å apart. There, at one mean-value k-point, away from Γ, VASP relaxed 16 defect structures with PBEsol, and then, with r²SCAN+rVV10, the best at each charge that the defect held. A relaxation stops, often at its first step in the second functional, once it is predicted to gain under 4 meV more in the first or 8 meV in the second, and that gain is counted. One that runs out of steps may have up to 50 meV left. The size correction (after Kumagai and Oba) uses a static permittivity of 10.7 to 14.6 by axis.", "Each charge's spin was chosen at a k-point that splits degenerate levels, and in PBEsol unless another came close there, so a higher one may be the true one. Only the nearest neighbours are listed, so longer bonds may be left out.", "The remaining notes are on the crystal's structure and ground state.", "r²SCAN+rVV10 puts Cu's and Ag's filled d levels too high, so such a compound's gap is typically 0.6 to 1.1 eV too narrow, and can close."], "caution": "Some of these results are doubtful; see the notes after them.", "structure": {"cell": {"a": 12.639, "b": 5.698, "c": 6.149, "beta": 118.61}, "sites": [["Ag", "2a", 0, 0, 0], ["Ag", "4c", 0.2191, 0.3434, 0.2694], ["Sb", "2b", 0, 0.4438, 0.5], ["Se", "4c", 0.1435, 0.169, 0.8354], ["S", "4c", 0.1099, 0.6717, 0.3511]], "relaxed_in": "r²SCAN+rVV10", "starting_structure": "a calculated one from the Open Quantum Materials Database"}, "values": {"stable_charges": null, "transition_levels": null, "formation_energy_with_fermi_level_at_valence_band_top_eV": null, "formation_energy_with_fermi_level_in_mid_gap_eV": null}, "ground_state": {"method": "r²SCAN+rVV10", "program": "our DFT code", "energy_above_hull_meV_per_atom": 42, "magnetic_order": "none"}, "notes_on_the_results": {"notes": ["The band edges are HSE06's, by our DFT code, 1.1 eV apart. Aligned by the mean electrostatic potential, HSE06's valence-band top lies 0.38 eV below r²SCAN+rVV10's, and its conduction-band bottom 0.17 eV above r²SCAN+rVV10's, whose gap is 0.53 eV with the supercell's settings. These values leave out spin–orbit coupling, which hardly changes the ground state's gap. Unless it is said below, a deep level stays put while those edges move, so its depth changes by that edge's shift.", "The defect's levels aren't settled, since at a charge of 0 the whole cell rearranged. Started from the same rearrangement, the perfect supercell gains nothing that matters in PBEsol, so the rearrangement is the defect's own, and reaches too far for this cell.", "The study goes on without counting those runs of the defect, so none of the numbers below is settled. That leaves no calculated state at a charge of 0, though one there may be stable. It may lie far lower, so any formation energy below may be far too high, and any charge beyond those that were calculated is a guess. As the Fermi level rises through the gap, the defect's charge goes from 0 to −1, then −2. (0/−1) isn't settled: at a charge of 0, a state that holds its hole may be missing. (−1/−2) lies 0.75 eV above the valence-band top and 0.33 eV below the conduction-band bottom. It isn't known whether the defect can turn positive.", "At a charge of −2, it has 2 S at 2.35 Å and 2 Se at 2.72 Å, where Sb had 2 S at 2.38 Å and 2 Se at 2.53 Å, and lies 0.8 Å off the site. At a charge of −1, with three unpaired electrons and 56% of the atoms' spin on one Ag, two Se and two S, it has 2 S at 2.41 Å and 2 Se at 2.60 Å, where Sb had 2 S at 2.38 Å and 2 Se at 2.53 Å.", "Formation energy, not settled: 2.44 eV with the Fermi level in mid-gap (2.95 eV or less at the valence-band top and 1.57 eV at the conduction-band bottom), under the conditions of growth that favour the defect most, with chemical potentials, counted from the elements at 0 K, of −0.16 eV for Ag and −0.66 eV for Sb, in equilibrium with solid AgSe₂ (structure by analogy), solid Ag₃SbS₃ from the Materials Project, solid Ag₂Se from the Materials Project and solid AgSbS₂ from the Materials Project. These energies put the crystal 42 meV per atom above its competing phases of other formulas, so it is taken as level with them, which narrows the chemical potentials' range or fixes them.", "At a charge of 0 and −2 at least one starting structure didn't settle, or rearranged the whole cell, and is left out. Where Ag has a partly filled d or f shell, its levels are less sure, since r²SCAN misplaces such a shell.", "These further numbers aren't settled. A state at a charge of 0 isn't counted, since the whole cell rearranged. If it is counted, then by r²SCAN+rVV10's own states, at 0, −1, −2, −3 and −4, (0/−2) lies 0.26 eV below the conduction-band bottom, and the metastable (0/−1) lies 0.19 eV below the conduction-band bottom. The formation energy in mid-gap is then 2.09 eV, under the conditions of growth that favour the defect most.", "The remaining notes are on the crystal's structure and ground state.", "The crystal's relaxation moved far from the starting structure."], "on_the_method": {"known_error": "This sort of defect wasn't checked systematically, but donors' levels deeper than 0.1 eV were 0.4 eV from measured ones on average, and anion vacancies' 0.6 eV; formation energies were 0.5 eV off for Schottky and Frenkel pairs, nearly all in halides, and a like calculation of neutral oxygen vacancies was 0.8 eV off."}}, "run_times": {"this_property": ["Our DFT code, r²SCAN single point, 2 runs (8 atoms): 22 s (200 k-points) and 46 s (48 k-points) on 4 vCPUs.", "Our DFT code, r²SCAN single point with band energies (8 atoms, 120 k-points, bands at 172 k-points): 19 s on 16 vCPUs (AMD EPYC).", "Our DFT code, r²SCAN single point with band energies (8 atoms, 120 k-points, bands at 5 k-points): 25 s on 4 vCPUs (AMD EPYC).", "Our DFT code, HSE06 single point with band energies (8 atoms, 75 k-points, bands at 2 k-points): 96 s on 16 vCPUs (AMD EPYC).", "Our DFT code, r²SCAN single point with band energies (8 atoms, 5×5×5 k-mesh, bands at 4 k-points): 16 s on 4 vCPUs (AMD EPYC).", "Our DFT code, r²SCAN DFPT Γ-point phonons, permittivity and Born charges with their ground state (8 atoms, 200 k-points, further k-points of its own for the field's response): 2.3 min on 16 vCPUs (AMD EPYC).", "pydefect, finite-size charge corrections, 18 runs: 2 to 4 s each on 4 vCPUs (AMD EPYC), summing to 52 s.", "Its runs, timed or not, include those on the perfect crystal, and any on an element, but not those behind its hull of competing phases."]}}